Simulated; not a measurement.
{"formula": "RbTi2Br6", "space_group": "C2/m", "property": "refractive index and optical absorption", "method": {"name": "r²SCAN+U+rVV10 by independent particles, moved to HSE06's gap, without excitons, local fields, phonons or spin–orbit coupling", "program": "dft", "known_error": "We have no test on magnets, and in our tests on 54 other crystals with direct gaps over 1.2 eV, it missed the refractive index measured below the gap by 3% on average."}, "notes": ["In a magnet one shift for all transitions is crude, and those within an ion's own shell, which colour many such crystals, are missing.", "HSE06 can hold up moments and open a false gap in a compound that is really a metal, as many with one d electron or a mixed valence are.", "The onsets share the error of HSE06's gap. In our tests on 44 magnetic insulators of 3d metals, HSE06 missed the measured gap, mostly an edge of absorption, by 0.7 eV on average, and was usually too wide.", "Coordinates of k are in the reciprocal axes of the conventional cell.", "The remaining notes are on the crystal's structure and ground state.", "In our tests on five chlorides and bromides, the gap in r²SCAN with a U was up to 1.5 eV too narrow.", "r²SCAN+U+rVV10 can choose the wrong magnetic order, or give one to a crystal that really has none.", "With a U, an order of the d orbitals can distort a crystal far more than it really does."], "caution": "Some of these results are doubtful; see the notes after them.", "structure": {"cell": {"a": 6.759, "b": 11.448, "c": 7.827, "beta": 90.95}, "sites": [["Rb", "2a", 0, 0, 0], ["Ti", "4h", 0, 0.3413, 0.5], ["Br", "4i", 0.3695, 0, 0.71], ["Br", "8j", 0.1695, 0.1751, 0.3133]], "relaxed_in": "r²SCAN+U+rVV10 (U = 1.4 eV on Ti)", "starting_structure": "a calculated one from the Alexandria database"}, "values": {"refractive_index_at_long_wavelengths": 2.22, "electronic_permittivity": 4.91, "refractive_index_at_589_nm": 1.78, "refractive_index_at_589_nm_by_polarisation": {"along b": 1.51, "nearly perpendicular to the ab plane": 1.88, "at 8° from a": 1.92}, "birefringence_at_long_wavelengths": 0.96, "birefringence_at_589_nm": 0.401, "abbe_number": null, "onset_of_direct_absorption_at_1_per_μm_eV": 0.83, "onset_above_band_gap_eV": 0.01, "onset_of_direct_absorption_at_10_per_μm_eV": 0.88, "direct_absorption_at_589_nm_per_μm": 0.16, "efficiency_of_an_ideal_solar_cell_0.5_μm_thick_by_direct_absorption_percent": 12.7}, "ground_state": {"method": "r²SCAN+U+rVV10", "program": "dft", "energy_above_hull_meV_per_atom": 37, "magnetic_order": "ferromagnetic", "kind_of_order_is_decided_in_this_method": false}, "notes_on_the_results": {"notes": ["Those differ slightly, which adds to the error of any difference between the runs, and can by itself fail a check.", "Every transition is moved up by 0.36 eV, which makes the least direct gap 0.83 eV, as in HSE06. That is also its band gap, to within 0.02 eV.", "The transition across r²SCAN+U+rVV10's least direct gap, at the zone-boundary point k = (0, 0, 0.5), is weak: its Kane energy 2|p|²/m is 0.16 eV, as a mean over polarisations. No transition at that point up to 3.0 eV higher has a mean Kane energy of 1 eV. But absorption is strong just above that gap, so the transition across the least direct gap doesn't describe the edge.", "Some polarisation reaches 1 per μm at 0.83 eV, but from 1.80 to 2.54 eV none does, and only at 3.26 eV do they all. The first polarisation lies along b and the last along b, 0° apart. In between, the strongest absorption falls back to 0.07 per μm, at 2.03 eV.", "Up to 8 eV, the mean ε₂, smoothed by 0.1 eV, has peaks of 7.1 at 1.0 eV and 3.8 at 6.3 eV.", "Light of 589 nm lies above the direct gap, so the index there is the real part of a complex one, which we haven't tested and which can change fast with the wavelength. The mean index rises by 0.1629 from 656 to 486 nm, for an Abbe number of 4.8, which doesn't count, since the crystal absorbs at or near those wavelengths.", "Sunlight (AM1.5G) offers 53.3 mA/cm² above the band gap of 0.82 eV, of which a film 500 nm thick on a mirror, with no reflection at its front, absorbs 26.7. With only the radiative loss of a perfect absorber with that gap, a film's efficiency would be 12.7%.", "A weaker band lies below the main absorption, and the onset at 1 per μm may be either's.", "The remaining notes are on the crystal's structure and ground state.", "The crystal's relaxation began in space group P-31m with 9 atoms in the primitive cell, and didn't keep that symmetry.", "The magnetic order is undecided, since the lowest states are too close to rank with confidence."]}, "run_times": {"this_property": ["HSE06 single point with band energies, 2 runs (9 atoms, 24 k-points, bands at 3 k-points, spin-polarised): 20 to 55 s each on 16 vCPUs (Intel Xeon).", "PBEsol+U single point (9 atoms, 12 k-points, spin-polarised): 9 s on 4 vCPUs (Intel Xeon).", "PBEsol+U search for the lowest filling of the orbitals (9 atoms, 12 k-points, spin-polarised, light settings): 4.7 min on 4 vCPUs (Intel Xeon).", "PBEsol+U single point (9 atoms, 12 k-points, spin-polarised): 17 s on 4 vCPUs (Intel Xeon).", "r²SCAN+U+rVV10 single point with independent-particle optics (9 atoms, 144 k-points, 36-point k-mesh for the optics, 102 bands, k·p interpolation between the k-points, spin-polarised): 39 s on 16 vCPUs (Intel Xeon).", "r²SCAN+U+rVV10 single point with independent-particle optics (9 atoms, 144 k-points, 1 k-point for the optics, 23 empty bands, spin-polarised): 49 s on 16 vCPUs (Intel Xeon).", "Together these used 64 vCPU-minutes."]}}